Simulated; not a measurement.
{"property": "core-level binding energies and their shifts (XPS)", "surface": "bare CoSi₂(111), ending in a Si–Co–Si trilayer", "species": "TiI4 (titanium tetraiodide), adsorbed whole. Its Ti is bonded to 1 Co and 3 Si of the surface; 2 of its I are each bonded to 1 Co and 1 Si of the surface; 1 of its I is bonded to 1 Si of the surface.", "structure_from": "r²SCAN+rVV10 in our DFT code relaxed it, after a search with a learned potential. It's the lowest structure found in which the adsorbate stays whole, but the search also met a lower product of a reaction. In that functional it lies at -2.44 eV from the clean slab and the free adsorbate.", "series": ["Core levels after adsorption of compounds of Ti on bare CoSi₂(111), ending in a Si–Co–Si trilayer, changing the ligands", "Core levels after adsorption of the compounds MI4 on bare CoSi₂(111), ending in a Si–Co–Si trilayer, changing the central atom M", "Core levels after adsorption of TiI4 on bare silicides and aluminides, changing the compound"], "slab": "The slab was cut from the bulk crystal, with 3 Si–Co–Si trilayers. The lowest is held at the bulk's places. Here its cell has 54 Si, 27 Co, Ti and 4 I in all, on 1.10 nm², which makes 0.91 of the added species per nm².", "definition": "A binding energy is the energy that takes one electron out of that atom's core shell, with the other electrons relaxed and the nuclei held, as in the main line of an X-ray photoelectron spectrum (XPS). It counts from the Fermi level. For a shift from a gas, the clean face's work function is added. A shift is this line less the other, so that a positive one is a higher binding energy. Its initial-state part is the change in the depth of the shell's Kohn–Sham level without a hole, and its final-state part is the rest, which is negative where the hole is better screened. Satellites, multiplets and vibrations are left out.", "method": "Plane-wave PAW DFT in VASP 6.6.1, in r²SCAN, RPBE and PBEsol, all on that one structure, with a cutoff of 450 eV, real-space projectors, Gaussian smearing of 0.15 eV, a shifted 3×3 mesh, and the Coulomb kernel cut off across the vacuum. The PAW files are Si_GW, Co, Ti_sv and I. Each energy is the difference of two self-consistent total energies, with and without the hole (ΔSCF). The hole is spherical and has no spin, and the rest of the core is frozen. The runs have no spin. The electron goes to the Fermi level. Our own classical correction, for a charge and its mirror image with the calculated dipole, takes out the repulsion of the hole's periodic images. Charges are Bader's, from critic2, and count the hole's own. They're only a rough guide to a shift, since a hole makes its atom's basin swell, and the border between two atoms of one element moves easily. So a species' gain of Bader electrons overstates what the hole draws from the slab, most of all where its atom is bonded to the surface. A bond here is a distance within about 0.4 Å of the sum of two covalent radii.", "scale": "The calculation gives only differences, so each functional is made to match one measured line of each element, which no shift depends on: Ti 2p3/2 at 453.8 eV from the Fermi level in titanium (as given by the X-Ray Data Booklet); I 3d5/2 at 627.56 eV in HI gas (as given by Beach, 1985); Si 2p3/2 at 107.1 eV in SiH4 gas (our estimate from the 107.3 eV that Ozaki et al., 2016 give for Si 2p, which we take for the doublet's centre); Co 2p3/2 at 778.06 eV from the Fermi level in CoTe₂ (as given by Shelke et al., 2025).", "known_errors": "Our lab check was on faces of metals, clean and with atoms or small molecules. r²SCAN missed 19 measured shifts of the substrate's own top atoms by 0.07 eV on average, or 20% of their mean size (RPBE by 0.06 eV and PBEsol by 0.06 eV), and by 0.1 at most, and had the right sign in 15 of the 15 of 0.2 eV or more. It missed 34 binding energies by 0.20 eV on average, or 0.05% (RPBE by 0.26 eV and PBEsol by 0.27 eV), and by 0.7 at most. In a change of those from one species or surface to another it missed by 0.29 eV, or 23% of the changes' mean size. That met our own marks. It had no case like this one, with such a species on this sort of substrate, so these values' errors may be larger. A transition metal's own line in a compound is less sure: r²SCAN missed 6 measured shifts of Ti, Cr, Fe and Co between gases by 0.45 eV on average, or 18% (HSE06 by 0.30 eV). The scale of Ti and Co is set in a metallic crystal, and carries over to other materials less well. On such scales r²SCAN's binding energies of gases were off from measurements by -0.1 to +0.1 eV for Sn, -1.2 to -0.3 eV for Ti, -1.1 to -0.3 eV for Cr, +0.3 to +0.4 eV for Fe and +0.2 to +0.9 eV for Co (at most 0.3%), and no other element was tested. A distance between such a line and another element's has that error too, and shifts between like compounds should be surer. On the molecules by which we chose the PAW files, r²SCAN's shifts differed on average from those of all-electron PySCF, whose whole core relaxes, by 0.09 eV for Ti (3%; 3 molecules; 0.10 eV in the final-state part alone), 0.05 eV for I (1%; 3 molecules; 0.32 eV in the final-state part alone), 0.18 eV for Si (7%; 6 molecules; 0.11 eV in the final-state part alone) and 0.04 eV for Co (5%; 2 molecules; 0.17 eV in the final-state part alone). In tests on Al, Cu or Ru, a line moved by 0.02 eV on average and 0.07 at most with the holes twice as far apart, at the same coverage (6 holes, in PBEsol); by 0.01 eV on average and 0.02 at most with a finer k-mesh (6 holes, in PBEsol); by 0.04 eV on average and 0.14 at most with a cutoff of 600 eV and exact projectors (6 holes, in r²SCAN). At the top of a tall species the holes' distance moved one by 0.11 eV. No thicker slab of a metal was tested. No shift of a surface species from a free molecule was checked against measurements, and such a one also has the error of the face's vacuum level. The lines are for this coverage, and include the field of the species in the other cells. In three PBEsol tests outside metals, a quarter of the coverage moved a line by 0.14 to 0.37 eV, or 14 to 27% of the species' change to the vacuum level. A line also depends on its structure: bonds 0.02 Å shorter moved one molecule's Hf 4f by 0.22 eV.", "doubts_on_the_structure": ["It counts as whole, but has 2 I–Ti bonds stretched by over 18%, and so has gone part of the way to a reaction."], "substrate": {"about": "Its own lines are of a hole in a supercell of 81 atoms of the bulk crystal, at the slab's calculated lattice. The scales' crystals have lattices of their own, so even a pure metal's line can differ a little from the one that sets its scale.", "binding_energy_eV": {"Co 2p3/2": {"r²SCAN": 778.54, "RPBE": 778.61, "PBEsol": 778.59}, "Si 2p3/2": {"r²SCAN": 99.39, "RPBE": 99.5, "PBEsol": 99.58}}, "clean_face's_work_function_eV": {"r²SCAN": 5.29, "RPBE": 5.06, "PBEsol": 5.2}, "work_function_with_the_species_in_r²SCAN_eV": 4.85}, "lines": [{"line": "Ti 2p3/2", "atom": "Ti1", "which_is": "Ti in TiI4, bonded to 4 I, and to Co and 3 Si of the surface", "atoms_like_it_with_itself": 1, "bond_lengths_ang": {"I": [2.6, 2.7, 3.11, 3.11], "surface Co": [2.39], "surface Si": [2.81, 2.81, 3.05]}, "height_over_the_clean_face's_outermost_heavy_atom_ang": 1.9, "doubt": "So cases with and without spin compare poorly.", "binding_energy_eV": {"RPBE": 454.77, "PBEsol": 454.77}, "shifts": [{"from": "free TiI4's Ti bonded to 4 I", "eV": {"RPBE": -2.95, "PBEsol": -2.85}, "initial-state_part_in_r²SCAN_eV": -0.19, "final-state_part_in_r²SCAN_eV": -2.84}], "in_r²SCAN": {"bader_charge_without_and_with_the_hole_e": [1.52, 1.13], "species'_gain_of_bader_electrons_with_the_hole": 1.23, "correction_for_the_hole's_images_already_included_eV": 0.0}}, {"line": "I 3d5/2", "atom": "I2", "which_is": "I in TiI4, bonded to Ti, and to Co and Si of the surface", "atoms_like_it_with_itself": 2, "bond_lengths_ang": {"Ti": [3.11], "surface Co": [2.67], "surface Si": [2.74]}, "height_over_the_clean_face's_outermost_heavy_atom_ang": 2.1, "binding_energy_eV": {"r²SCAN": 619.71, "RPBE": 619.77, "PBEsol": 619.79}, "shifts": [{"from": "free TiI4's I bonded to Ti", "eV": {"r²SCAN": -1.15, "RPBE": -1.25, "PBEsol": -1.19}, "initial-state_part_in_r²SCAN_eV": 1.22, "final-state_part_in_r²SCAN_eV": -2.37}], "in_r²SCAN": {"bader_charge_without_and_with_the_hole_e": [-0.32, 0.03], "species'_gain_of_bader_electrons_with_the_hole": 0.75, "correction_for_the_hole's_images_already_included_eV": 0.0}}, {"line": "I 3d5/2", "atom": "I3", "which_is": "I in TiI4, bonded to Ti, and to Si of the surface", "atoms_like_it_with_itself": 1, "bond_lengths_ang": {"Ti": [2.7], "surface Si": [2.83]}, "height_over_the_clean_face's_outermost_heavy_atom_ang": 2.8, "binding_energy_eV": {"r²SCAN": 619.38, "RPBE": 619.45, "PBEsol": 619.46}, "shifts": [{"from": "free TiI4's I bonded to Ti", "eV": {"r²SCAN": -1.48, "RPBE": -1.57, "PBEsol": -1.51}, "initial-state_part_in_r²SCAN_eV": 0.7, "final-state_part_in_r²SCAN_eV": -2.18}], "in_r²SCAN": {"bader_charge_without_and_with_the_hole_e": [-0.42, 0.01], "species'_gain_of_bader_electrons_with_the_hole": 0.74, "correction_for_the_hole's_images_already_included_eV": -0.01}}, {"line": "I 3d5/2", "atom": "I4", "which_is": "I in TiI4, bonded to Ti", "atoms_like_it_with_itself": 1, "bond_lengths_ang": {"Ti": [2.6]}, "height_over_the_clean_face's_outermost_heavy_atom_ang": 3.6, "binding_energy_eV": {"r²SCAN": 619.04, "RPBE": 619.14, "PBEsol": 619.14}, "shifts": [{"from": "free TiI4's I bonded to Ti", "eV": {"r²SCAN": -1.82, "RPBE": -1.88, "PBEsol": -1.83}, "initial-state_part_in_r²SCAN_eV": 0.0, "final-state_part_in_r²SCAN_eV": -1.82}], "in_r²SCAN": {"bader_charge_without_and_with_the_hole_e": [-0.49, 0.03], "species'_gain_of_bader_electrons_with_the_hole": 0.76, "correction_for_the_hole's_images_already_included_eV": -0.05}}, {"line": "Si 2p3/2", "atom": "Si5", "which_is": "surface Si bonded to 3 Co and Si, and to I and Ti of the species", "atoms_like_it_with_itself": 1, "bond_lengths_ang": {"Co": [2.26, 2.26, 2.27], "Si": [2.59], "species I": [2.83], "species Ti": [3.05]}, "height_over_the_clean_face's_outermost_heavy_atom_ang": 0.0, "binding_energy_eV": {"r²SCAN": 99.2, "RPBE": 99.29, "PBEsol": 99.41}, "shifts": [{"from": "the substrate's own line", "eV": {"r²SCAN": -0.19, "RPBE": -0.21, "PBEsol": -0.17}, "initial-state_part_in_r²SCAN_eV": 0.01, "final-state_part_in_r²SCAN_eV": -0.2}], "in_r²SCAN": {"bader_charge_without_and_with_the_hole_e": [0.55, -0.32], "correction_for_the_hole's_images_already_included_eV": 0.0}}, {"line": "Co 2p3/2", "atom": "Co6", "which_is": "surface Co bonded to 7 Si, and to Ti of the species", "atoms_like_it_with_itself": 1, "bond_lengths_ang": {"Si": "2.21 to 2.43", "species Ti": [2.39]}, "height_over_the_clean_face's_outermost_heavy_atom_ang": -0.5, "binding_energy_eV": {"r²SCAN": 778.83, "RPBE": 778.86, "PBEsol": 778.85}, "shifts": [{"from": "the substrate's own line", "eV": {"r²SCAN": 0.29, "RPBE": 0.25, "PBEsol": 0.26}, "initial-state_part_in_r²SCAN_eV": 0.45, "final-state_part_in_r²SCAN_eV": -0.16}], "in_r²SCAN": {"bader_charge_without_and_with_the_hole_e": [-1.23, -0.92], "correction_for_the_hole's_images_already_included_eV": 0.0}}, {"line": "Si 2p3/2", "atom": "Si7", "which_is": "surface Si bonded to 3 Co and 2 Si, and to I and Ti of the species", "atoms_like_it_with_itself": 2, "bond_lengths_ang": {"Co": [2.19, 2.21, 2.31], "Si": [2.56, 2.6], "species I": [2.74], "species Ti": [2.81]}, "height_over_the_clean_face's_outermost_heavy_atom_ang": 0.0, "binding_energy_eV": {"r²SCAN": 99.12, "RPBE": 99.22, "PBEsol": 99.33}, "shifts": [{"from": "the substrate's own line", "eV": {"r²SCAN": -0.27, "RPBE": -0.28, "PBEsol": -0.25}, "initial-state_part_in_r²SCAN_eV": -0.12, "final-state_part_in_r²SCAN_eV": -0.15}], "in_r²SCAN": {"bader_charge_without_and_with_the_hole_e": [0.51, -0.42], "correction_for_the_hole's_images_already_included_eV": 0.0}}, {"line": "Co 2p3/2", "atom": "Co8", "which_is": "surface Co bonded to 7 Si, and to I of the species", "atoms_like_it_with_itself": 2, "bond_lengths_ang": {"Si": "2.25 to 2.39", "species I": [2.67]}, "height_over_the_clean_face's_outermost_heavy_atom_ang": -0.5, "binding_energy_eV": {"r²SCAN": 778.33, "RPBE": 778.38, "PBEsol": 778.39}, "shifts": [{"from": "the substrate's own line", "eV": {"r²SCAN": -0.21, "RPBE": -0.22, "PBEsol": -0.21}, "initial-state_part_in_r²SCAN_eV": -0.07, "final-state_part_in_r²SCAN_eV": -0.14}], "in_r²SCAN": {"bader_charge_without_and_with_the_hole_e": [-0.88, -0.61], "correction_for_the_hole's_images_already_included_eV": 0.0}}], "agreement_of_the_functionals": {"shifts_whose_sign_they_agree_on": 8, "shifts_whose_sign_they_disagree_on": 0, "their_mean_span": "0.07 eV, or 7% of the shifts' mean size"}, "clean_face's_top_atoms'_binding_energies_in_r²SCAN_eV": ["Si bonded to 3 Co and 3 Si, 0.0 Å deep: 98.54", "Co bonded to 7 Si, 0.7 Å deep: 778.24", "Si bonded to 4 Co and 3 Si, 1.4 Å deep: 99.23", "Si bonded to 4 Co, 2.9 Å deep: 99.33"], "structure": {"about": "In Å, with z along the outward normal. The atoms with lines are numbered, and the rest of the species and the slab's nearest atoms follow.", "cell_ang": [[11.259, 0.0, 0.0], [-5.629, 9.75, 0.0], [0.0, 0.0, 22.0]], "atoms": ["Ti1 0.00 0.00 0.00", "I2 1.70 2.60 0.22", "I3 2.19 -1.26 0.94", "I4 -1.65 0.95 1.77", "Si5 2.08 -1.20 -1.88", "Co6 0.16 -0.09 -2.38", "Si7 -1.77 -1.07 -1.91", "Co8 -1.71 -3.32 -2.38", "I -1.40 -2.77 0.22", "Co -3.60 -0.07 -2.57", "Si 0.04 2.07 -1.91", "Si -3.65 -4.39 -1.96", "Co 2.03 -3.33 -2.62", "Co 3.90 -0.09 -2.62", "Si 0.25 -4.46 -1.94", "Si 2.01 1.00 -3.31", "Si 0.14 -2.24 -3.31", "Si -1.73 -5.50 -3.27", "Si -3.60 -2.24 -3.32", "Si -1.73 -3.34 -4.77", "Si 0.15 -0.08 -4.81", "Si -1.74 1.01 -3.40", "Si 3.93 -2.26 -3.35", "Co 2.02 3.15 -2.38", "Si 3.99 2.02 -1.94"]}, "run_times": ["the ground state of a slab in VASP, in PBEsol and then RPBE and then r²SCAN (86 atoms): 1,712 s on 16 vCPUs (AMD EPYC).", "a core hole of a slab in VASP, in PBEsol and then RPBE and then r²SCAN, 8 runs (86 atoms): 1,356 to 4,940 s each on 16 vCPUs (AMD EPYC, Intel Xeon)."]}